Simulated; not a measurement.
{"formula": "La2Zn2O5", "space_group": "Pnma", "property": "point defect", "of": {"defect": "Zn on La's site"}, "method": {"name": "r²SCAN supercell at one k-point, searched from several starting structures in PBEsol, corrected for its size, and set against HSE06's band edges", "program": "VASP 6.6.1, with our DFT code for the band edges and the permittivity, and pydefect 0.10.1 for the correction"}, "notes": ["Charges from +1 to −1 were calculated, in a supercell of 144 atoms whose images lie 11.4 Å apart. There, at one mean-value k-point, away from Γ, VASP relaxed ten defect structures with PBEsol, and then, with r²SCAN, the best at each charge that the defect held. A relaxation stops, often at its first step in the second functional, once it is predicted to gain under 4 meV more in the first or 8 meV in the second, and that gain is counted. One that runs out of steps may have up to 50 meV left. The size correction (after Kumagai and Oba) uses a static permittivity of 23 to 27 by axis.", "Only the nearest neighbours are listed, so longer bonds may be left out.", "The remaining notes are on the crystal's structure and ground state.", "The gap of an oxide of Zn, Cd, In or tetravalent Sn in r²SCAN is often half the real one."], "caution": "Some of these results are doubtful; see the notes after them.", "values": {"stable_charges": null, "transition_levels": null, "formation_energy_with_fermi_level_at_valence_band_top_eV": null, "formation_energy_with_fermi_level_in_mid_gap_eV": null}, "structure": {"cell": {"a": 5.545, "b": 15.868, "c": 5.682}, "sites": [["La", "8d", 0.0288, 0.1133, 0.4882], ["Zn", "4a", 0, 0, 0], ["Zn", "4c", 0.0439, 0.25, 0.9487], ["O", "4c", 0.399, 0.25, 0.8775], ["O", "8d", 0.0353, 0.6415, 0.9189], ["O", "8d", 0.2143, 0.5174, 0.2878]], "relaxed_in": "r²SCAN", "starting_structure": "a calculated one from the Alexandria database"}, "ground_state": {"method": "r²SCAN", "program": "our DFT code", "energy_above_hull_meV_per_atom": 52, "magnetic_order": "none"}, "notes_on_the_results": {"notes": ["The band edges are HSE06's, by our DFT code, 3.4 eV apart. Aligned by the mean electrostatic potential, HSE06's valence-band top lies 0.85 eV below r²SCAN's, and its conduction-band bottom 0.28 eV above r²SCAN's, whose gap is 2.26 eV with the supercell's settings. Unless it is said below, a deep level stays put while those edges move, so its depth changes by that edge's shift.", "The defect's levels aren't settled, since at a charge of +1 a run didn't finish or didn't settle.", "The study goes on without counting those runs of the defect, so none of the numbers below is settled. As the Fermi level rises through the gap, the defect's charge goes from 0 to −1. (0/−1) is shallow: no deeper state of its hole was found, and a hydrogen-like model with a calculated band mass of 0.93 free-electron masses binds it by roughly 0.021 eV.", "At a charge of −1, it has 3 O at 1.94 to 1.99 Å, where La had 6 O at 2.38 to 2.69 Å (of which 3 O are now 3.35 to 3.79 Å away), and lies 0.9 Å off the site.", "Formation energy, not settled: 0.10 eV with the Fermi level in mid-gap (1.78 eV at the valence-band top and −1.60 eV at the conduction-band bottom), under the conditions of growth that favour the defect most, with chemical potentials, counted from the elements at 0 K, of −2.17 eV for Zn and −7.56 eV for La, in equilibrium with O₂ gas at 1000 K and 1 bar, solid La₂O₃ from the Materials Project and solid ZnO from the Materials Project. Under the conditions that favour it least, it costs 1.09 eV more. Where the energy is below zero, the defect would form until it had moved the Fermi level. These energies put the crystal 52 meV per atom above its competing phases of other formulas, so it is taken as level with them, which narrows the chemical potentials' range or fixes them.", "At a charge of +1 at least one starting structure didn't settle, or rearranged the whole cell, and is left out."], "on_the_method": {"known_error": "This sort of defect wasn't checked systematically, but donors' levels deeper than 0.1 eV were 0.4 eV from measured ones on average, and anion vacancies' 0.6 eV; formation energies were 0.5 eV off for Schottky and Frenkel pairs, nearly all in halides, and a like calculation of neutral oxygen vacancies was 0.8 eV off."}}, "run_times": {"this_property": ["Our DFT code, r²SCAN single point (36 atoms, 18 k-points): 64 s on 4 vCPUs (AMD EPYC 7R43).", "Our DFT code, HSE06 single point (36 atoms, 18 k-points): 6.5 min on 16 vCPUs (AMD EPYC).", "Our DFT code, r²SCAN single point with band energies (36 atoms, 36 k-points, bands at 4 k-points): 33 s on 4 vCPUs (Intel Xeon 6975P-C).", "Our DFT code, r²SCAN DFPT Γ-point phonons, permittivity and Born charges with their ground state (36 atoms, 32 k-points, further k-points of its own for the field's response): 10 s on one H100 GPU.", "pydefect, finite-size charge corrections, 11 runs: 2 to 8 s each on 4 vCPUs, summing to 41 s.", "Its runs, timed or not, include those on the perfect crystal, and any on an element, but not those behind its hull of competing phases."]}}